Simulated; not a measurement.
{"formula": "CoPO4", "space_group": "Cmcm", "property": "magnetic ground state among collinear orders", "method": {"name": "r²SCAN+U (U = 2.3 eV on Co)", "program": "dft", "known_error": "On oxides and halides with a U in our tests, it told rightly whether a magnet has a net moment or is an antiferromagnet in 158 of 184, missed measured ordered moments by 0.3 μB on average, and gave an order to 10 of 11 that really have none. Its competing phases and elements may have used any of our builds. Put on one zero, their energies agreed within 0.13 meV per atom in nine of ten, but about one magnetic run in fifty ended in another state."}, "notes": ["The moments are spins alone, and a site's is that within a sphere whose radius is about 0.4 of its atom's shortest bond.", "A label such as O1 counts that element's sites, in the structure's order.", "In our tests on oxides, the gap in r²SCAN with a U missed measured ones by 0.5 eV on average, and was about as often too wide as too narrow."], "caution": "Some of these results are doubtful; see the notes after them.", "values": {"magnetic_order": "antiferromagnetic", "kind_of_order_is_decided_in_this_method": false, "net_moment_μB_per_formula_unit": 0.0, "site_moments_μB": {"Co": [2.99, -2.99], "O1": [0.14, -0.14], "O2": [0.1, -0.1]}, "list_of_orders": [{"order": "the ground state's order (spins opposed in none of the Co–Co pairs at 3.16 Å and all at 4.66 Å)", "energy_meV_per_magnetic_atom": -31}, {"order": "spins opposed in none of the Co–Co pairs at 3.16 Å and half at 4.66 Å", "energy_meV_per_magnetic_atom": -19.4}, {"order": "spins opposed in half of the Co–Co pairs at 3.16 Å and half at 4.66 Å", "energy_meV_per_magnetic_atom": -12.6}, {"order": "spins opposed in all of the Co–Co pairs at 3.16 Å and none at 4.66 Å", "energy_meV_per_magnetic_atom": -11.3}, {"order": "parallel spins", "energy_meV_per_magnetic_atom": 0}]}, "structure": {"cell": {"a": 5.252, "b": 7.695, "c": 6.306}, "sites": [["Co", "4a", 0, 0, 0], ["P", "4c", 0, 0.3499, 0.25], ["O", "8f", 0, 0.2383, 0.0495], ["O", "8g", 0.2427, 0.4643, 0.25]], "relaxed_in": "r²SCAN+U (U = 2.3 eV on Co)", "starting_structure": "a calculated one from the Open Quantum Materials Database"}, "ground_state": {"method": "r²SCAN+U", "program": "dft", "energy_above_hull_meV_per_atom": 15}, "notes_on_the_results": {"notes": ["By their coarse meshes of k-points, the list's energies can be several meV off.", "Spins are parallel out to 3.15 Å, and opposed in all of the Co–Co pairs at 4.66 Å and in none at 5.25 Å. The spins form alternating (010) layers, 3.8 Å apart.", "This is the lowest state found from ten collinear starts. The list's distances and energies, per Co, are from rougher runs with fewer k-points, on the structure relaxed from parallel spins. With the two compared states relaxed and with the full k-points, this state lies 31 meV per Co below parallel spins. The list leaves out further states, from −9.3 up.", "The electrons with a U may settle in several states, and this is the lowest that a search found in this cell."]}}